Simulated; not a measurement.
{"formula": "LaAg", "space_group": "Pm-3m", "property": "relaxed structure and ground state", "method": {"name": "r²SCAN+rVV10", "program": "dft", "in_general": "The crystal is relaxed with density functional theory in a plane-wave PAW code, using r²SCAN+rVV10, with spin. That is r²SCAN, a meta-GGA functional, with the nonlocal rVV10 term for dispersion forces. DFT starts from a learned potential's guess (PET-MAD or PET-OMat) where that lies near the starting structure, and from the starting structure too where the guess goes far. A few collinear magnetic orders are tried wherever a moment survives, and the relaxation keeps the starting symmetry unless such an order lowers it. All this is at 0 K, for perfectly ordered crystals, without zero-point energy, spin–orbit coupling or a Hubbard U."}, "structure": {"cell": {"a": 3.791}, "sites": [["La", "1a", 0, 0, 0], ["Ag", "1b", 0.5, 0.5, 0.5]], "relaxed_in": "r²SCAN+rVV10", "starting_structure": "a calculated one from the Materials Project", "before_relaxation": {"space_group": "Pm-3m", "cell": {"a": 3.811}, "sites": [["La", "1a", 0, 0, 0], ["Ag", "1b", 0.5, 0.5, 0.5]]}}, "values": {"volume_Å3_per_atom": 27.24, "density_g_per_cm3": 7.52, "formation_energy_eV_per_atom": -0.242, "cohesive_energy_eV_per_atom": 3.94, "band_gap_eV": 0.0, "magnetic_order": "none"}, "notes_on_the_results": {"notes": ["Relaxed LaAg: space group Pm-3m, 2 atoms in the primitive cell, 27.24 Å³ per atom, 7.52 g/cm³", "Neighbours: La has 8 Ag at 3.28 Å and 6 La at 3.79 Å. Ag has 8 La at 3.28 Å and 6 Ag at 3.79 Å.", "Formation energy: −0.242 eV per atom, from double hcp La (space group P6_3/mmc) and fcc Ag (space group Fm-3m).", "Magnetism: no moments. No lower state came from starting with parallel or opposed spins.", "Band gap (r²SCAN+rVV10): none, so it is a metal. The density of states at the Fermi level, averaged over about 0.1 eV, is 0.77 per eV per atom."]}, "run_times": {"this_calculation": ["The learned potential PET-MAD, first guess at the structure, which DFT may not use (2 atoms): 10 s on 4 vCPUs (AMD EPYC).", "r²SCAN+rVV10 single point, 9 runs: from 3 s (2 atoms, 1,024 k-points, light settings) to 27 s (4 atoms, 512 k-points, spin-polarised, light settings) on 4 vCPUs, summing to 95 s.", "r²SCAN+rVV10 relaxation, 2 runs (2 atoms, 4 steps): 8 s (13×13×13 k-mesh) and 24 s (4,000 k-points) on 4 vCPUs.", "r²SCAN+rVV10 single point with band energies (2 atoms, 864 k-points, bands at 140 k-points): 5 s on 4 vCPUs (Intel Xeon).", "Together these used 9.5 vCPU-minutes."]}}